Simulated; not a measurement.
{"formula": "Ni5GaB2", "space_group": "Immm", "property": "plasma frequency and Fermi velocity", "method": {"name": "r²SCAN", "program": "The DFT code and BoltzTraP2 26.3.1", "known_error": "In our tests on 28 metals, its plasma frequencies missed the measured ones by 13% in the median and were mostly too high, most of all in the magnets Fe and FeSn, at 1.7 and 2.6 times the measured."}, "notes": ["BoltzTraP2 interpolated the bands from 454 irreducible k-points. The sums over the Fermi surface are at 300 K, without spin–orbit coupling. The plasma frequency is Drude's, unscreened. All electrons are taken to have one mean free path λ, which isn't calculated. Correlations that make electrons heavier are left out."], "values": {"plasma_frequency_eV": 4.11, "rms_fermi_velocity_1e5_m_per_s": 3.94, "resistivity_times_mean_free_path_1e-16_ohm_m2": 12.7, "lowest_plasma_frequency_eV": 3.19, "highest_plasma_frequency_eV": 4.91, "resistivity_times_mean_free_path_along_best_axis_1e-16_ohm_m2": 9.99, "resistivity_times_mean_free_path_along_worst_axis_1e-16_ohm_m2": 18.4}, "structure": {"cell": {"a": 3.081, "b": 5.038, "c": 10.3}, "sites": [["Ni", "2a", 0, 0, 0], ["Ni", "8l", 0, 0.2545, 0.3474], ["Ga", "2d", 0.5, 0, 0.5], ["B", "4i", 0, 0, 0.1972]], "relaxed_in": "r²SCAN", "starting_structure": "a calculated one from the Alexandria database"}, "ground_state": {"method": "r²SCAN", "program": "dft", "energy_above_hull_meV_per_atom": 57, "magnetic_order": "none"}, "notes_on_the_results": {"notes": ["The plasma frequency is 4.91 eV along c, 4.03 along a and 3.19 along b, with a root mean square of 4.11. On their own k-mesh, these sums have 0.41 states per eV and atom at the Fermi level.", "The resistivity times λ is 9.99 × 10⁻¹⁶ Ω m² along c, 12.4 along a and 18.4 along b, with a harmonic mean of 12.7."]}, "run_times": {"this_property": ["r²SCAN single point with band energies (8 atoms, 648 k-points, bands at 171 k-points): 17 s on 4 vCPUs (AMD EPYC).", "r²SCAN single point with band energies, 2 runs (8 atoms, 648 k-points): 8 s (bands at 320 k-points) and 9 s (bands at 454 k-points) on 16 vCPUs (AMD EPYC).", "BoltzTraP2, band interpolation and Boltzmann transport, 2 runs (8 atoms, 4 bands): 6 s (171 irreducible k-points) and 7 s (454 irreducible k-points) on 4 vCPUs (Intel Xeon).", "Together these used 6.5 vCPU-minutes."]}}